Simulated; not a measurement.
{"fragment": "Al", "formula": "Al", "covered_by": "F*, 15 in the cell, or 8.2 a nm²", "face": "θ-CuAl₂(001)", "about": "Part of a network of reactions for the thermal atomic layer deposition of CuAl2 on itself. The slab was cut from the crystal at rev-vdW-DF2's lattice (a = 6.044, c = 4.870 Å), and is 7.1 Å thick, with its lowest 55% of atoms held and Al outermost. In rev-vdW-DF2 it had the lowest surface energy of 29 endings of 9 low-index faces that aren't polar, each in its smallest cell, at chemical potentials midway between those of the film's equilibria with its two neighbouring solids. In rev-vdW-DF2's tests of this slab with Cl, CO and an adatom, a finer k-mesh than the energies' moved an energy of adsorption by up to 0.07 eV (5.8%), a wider cell (where the site was the same) by 0.02 eV (1.8%), and more held layers by 0.10 eV (8.0%), where the percentages are of those energies' mean size. The film is taken to be this form of the crystal, though it may grow in another, or be amorphous.", "method": "Plane-wave PAW DFT in our DFT code. rev-vdW-DF2 made the structures and vibrations, from starts that learned potentials proposed, and r²SCAN+rVV10, optB88-vdW and RPBE are single points on those structures. optB88-vdW is close kin to rev-vdW-DF2, so their agreement shows little. RPBE has no dispersion, so it binds large fragments too weakly, to the slab and to each other. A star marks what is adsorbed. Energies are electronic, with no zero-point energy unless they say so. PET-MAD ran with D3 dispersion. The slab is Al80Cu30, with its lowest 60 atoms held, in a cell of 1.83 nm² by 22.5 Å, with a dipole correction. Its k-mesh is 2×2 shifted for structures and 3×3 for energies, which are extrapolated from a Gaussian smearing of 0.2 eV. Each energy had a search for lower electronic states. rev-vdW-DF2's also tested for a magnet, and the other methods have spin only where it found one. In a bond or a structure the slab's atoms are marked (s) and the layer's (l), and z is from the slab's highest atom under the layer alone. Atoms count as bonded within 1.22 times the sum of their covalent radii plus 0.1 Å, and hollows of different stacking aren't told apart. Wavenumbers are with the slab held still, so by the reduced mass the stretch of a bond to one of its atoms is too low, by up to about half where that atom is much the lighter. The layer is held still too, so the stretch of a heavy atom's bond to one of its light atoms can be several times too low. The layer's copies are spectators, and whatever the equation names is added to them. Every structure has that same count, which stay whole on the slab but are arranged anew, and its energy is taken against the layer alone, as its own search arranged it, which needn't be the lowest way. What is added can squeeze the spectators into the rest of a small cell, which can cost more than on a wide face at this coverage. Only a metal atom that is added, bare or in a complex, may bond to spectators, and not if one of its ligands is their like. Any other bond to one counts as another species, and so as another step. Whether such a layer would form, or last at a process's temperature, isn't tested here.", "the_layer_alone_in_rev-vdW-DF2": {"copies_by_their_bonds": {"F to 2 Al": 11, "F to 1 Al": 4}, "it_rebuilds_the_face": "It moves atoms of the slab by up to about 1.6 Å."}, "known_errors": ["Against 9 binding energies of H, O and small molecules on Ru, Rh and Ir, derived from measurements, the mean absolute error was 0.33 eV (29% of the mean size) in rev-vdW-DF2, 0.49 (43%) in r²SCAN+rVV10, 0.33 (29%) in optB88-vdW and 0.29 (25%) in RPBE. In rev-vdW-DF2, all of them were too strong. RPBE's error is mostly that of NH₃ and two alkanes, which it binds too weakly or not at all. In rev-vdW-DF2, 7 differences between them of over 0.2 eV (0.61 on average) were 25% off, and 100% had the right sign. So rev-vdW-DF2 missed our pass mark (0.2 eV and 25%, with differences under 50% off and 85% right in sign). Trends between faces are barely tested. No measured case had a halogen, a precursor or a large ligand, or was on Mo or a compound.", "That check is of clean faces. Among spectators only two values were checked, water's binding among O on Ru and CO's barrier to burning among O on Rh (with 0.44 of a layer, against the measured 0.5), and the mean absolute error was 0.18 eV (20% of the mean size) in rev-vdW-DF2, 0.33 (37%) in r²SCAN+rVV10, 0.18 (21%) in optB88-vdW and 0.27 (30%) in RPBE. These are too few for a pass.", "A lower arrangement may exist. A fragment that is no step's reactant has seldom had such a start.", "Of 161 random states and tops on covered faces, a search twice as long from another seed found one lower by over 0.1 eV for 29 (18%), by 1.12 eV at most, and only a higher one for 25. It found one for 1 of the 2 that had none.", "In 14 random cases with no spin in the narrower cells, VASP's r²SCAN+rVV10 gave the saddles' heights over their two ends within 0.008 eV of this program's on average (1.0% of their mean size), and 0.04 eV at worst."], "search": "The learned potential PET-MAD relaxed 122 starts, and then 64 changes to the lowest. Some were set aside, as one of the slab's atoms left its site (17 starts). Another learned potential relaxed the lowest again. DFT relaxed 4 of the proposed structures.", "reaction": "Al(solid) → Al*", "its_energy_eV": {"covered": {"rev-vdW-DF2": 0.47, "r²SCAN+rVV10": 0.51, "optB88-vdW": 0.45, "RPBE": 0.68, "range": "0.23 eV, 44% of their mean size (0.06 eV without RPBE)", "signs": "agree"}, "clean": {"rev-vdW-DF2": 0.06, "r²SCAN+rVV10": 0.16, "optB88-vdW": 0.0, "RPBE": 0.04}}, "rise_from_the_clean_face_eV": {"rev-vdW-DF2": 0.41, "r²SCAN+rVV10": 0.35, "optB88-vdW": 0.45, "RPBE": 0.64, "range": "0.29 eV, 63% of their mean size (0.10 eV without RPBE)", "signs": "agree"}, "in_rev-vdW-DF2": {"bonded": "Al to 3 Al and 1 Cu; Al to a spectator's F (×2)", "bonded_on_the_clean_face": "Al to 4 Al and 1 Cu", "bonds_to_the_slab_Å": {"Al1–Al(s)": [2.65, 2.87, 2.94], "Al1–Cu(s)": [2.79]}, "bader_charge_e": "not given, as its basins were doubtful", "work_function_eV": {"the_layer_alone": 5.08, "with_it": 4.84}, "wavenumbers_cm-1": "115 302 357", "to_the_nearest_spectators_Å": ["Al1–F(l) 1.84", "Al1–F(l) 1.85", "Al1–F(l) 3.24"], "structure_Å": "Al1 0.00 0.00 0.80; Cu(s) -0.12 -0.33 -1.96; Al(s) 2.26 -0.31 -0.93; Al(s) -0.43 -2.48 -0.73; Al(s) -0.28 1.97 -0.95; F(l) 1.74 -0.59 0.84; F(l) -0.59 -1.75 1.00; F(l) -1.84 2.53 -0.06"}, "notes": ["Some of the clean face's values are from a cell of another width."], "notes_on_the_results": {"doubts": ["Al*, with the layer, moves an atom of the slab by about 1.78 Å, so it doesn't simply lie on the face as that was cut."]}, "run_times": ["a search for a fragment's layers with the learned potential PET-MAD (145 atoms): 4,170 s on 16 vCPUs (AMD EPYC).", "anneals by molecular dynamics, and relaxations with a learned potential, and not DFT (125 atoms): 111 s on one shared H100.", "relaxations with a learned potential, and not DFT, 2 runs (125 to 126 atoms): 2 s each on one shared H100.", "rev-vdW-DF2 relaxation of a slab in our DFT code, 9 runs (125 to 126 atoms): 80 to 510 s each on 16 vCPUs (AMD EPYC, Intel Xeon).", "rev-vdW-DF2 single point on a slab in our DFT code, with a search for lower electronic states, 4 runs (125 to 126 atoms): 38 to 519 s each on 16 vCPUs (AMD EPYC, Intel Xeon).", "a search for a fragment's poses with the learned potential PET-MAD (111 atoms): 121 s on 16 vCPUs (AMD EPYC).", "a search for a fragment's poses among spectators with the learned potential PET-MAD (126 atoms): 786 s on 16 vCPUs (AMD EPYC).", "r²SCAN+rVV10 single point on a slab in our DFT code, with a search for lower electronic states, 2 runs (125 to 126 atoms): 165 to 167 s each on 16 vCPUs (AMD EPYC).", "optB88-vdW single point on a slab in our DFT code, with a search for lower electronic states, 2 runs (125 to 126 atoms): 79 to 189 s each on 16 vCPUs (Intel Xeon).", "RPBE single point on a slab in our DFT code, with a search for lower electronic states, 2 runs (125 to 126 atoms): 113 to 159 s each on 16 vCPUs (Intel Xeon).", "rev-vdW-DF2 force constants of an adsorbate by finite differences in our DFT code (126 atoms): 101 s on 16 vCPUs (AMD EPYC)."]}